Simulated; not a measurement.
{"formula": "La2Rh2Zn", "space_group": "P4/mbm", "property": "plasma frequency and Fermi velocity", "method": {"name": "r²SCAN", "program": "The DFT code and BoltzTraP2 26.3.1", "known_error": "In our tests on 28 metals, its plasma frequencies missed the measured ones by 13% in the median and were mostly too high, most of all in the magnets Fe and FeSn, at 1.7 and 2.6 times the measured."}, "notes": ["BoltzTraP2 interpolated the bands from 252 irreducible k-points. The sums over the Fermi surface are at 300 K, without spin–orbit coupling. The plasma frequency is Drude's, unscreened. All electrons are taken to have one mean free path λ, which isn't calculated. Correlations that make electrons heavier are left out."], "caution": "The crystal's structure or ground state is in some doubt; see the notes after the results.", "values": {"plasma_frequency_eV": 2.85, "rms_fermi_velocity_1e5_m_per_s": 3.36, "resistivity_times_mean_free_path_1e-16_ohm_m2": 21.5, "lowest_plasma_frequency_eV": 2.42, "highest_plasma_frequency_eV": 3.57, "resistivity_times_mean_free_path_along_best_axis_1e-16_ohm_m2": 13.8, "resistivity_times_mean_free_path_along_worst_axis_1e-16_ohm_m2": 29.6}, "structure": {"cell": {"a": 7.435, "c": 4.007}, "sites": [["La", "4g", 0.1723, 0.6723, 0], ["Rh", "4h", 0.3605, 0.8605, 0.5], ["Zn", "2b", 0, 0, 0.5]], "relaxed_in": "r²SCAN", "starting_structure": "a calculated one from the Alexandria database"}, "ground_state": {"method": "r²SCAN", "program": "dft", "energy_above_hull_meV_per_atom": 113, "magnetic_order": "none"}, "notes_on_the_results": {"notes": ["The plasma frequency is 2.42 eV in the ab plane and 3.57 along c, with a root mean square of 2.85. On their own k-mesh, these sums have 0.61 states per eV and atom at the Fermi level.", "The resistivity times λ is 29.6 × 10⁻¹⁶ Ω m² in the ab plane and 13.8 along c, with a harmonic mean of 21.5.", "The remaining notes are on the crystal's structure and ground state.", "Another structure of this formula, one from Alexandria in space group C2/c, lies 92 meV per atom below the crystal."]}, "run_times": {"this_property": ["r²SCAN single point with band energies (10 atoms, 192 k-points, bands at 48 k-points): 18 s on 4 vCPUs (Intel Xeon).", "r²SCAN single point with band energies, 4 runs (10 atoms, 192 k-points): from 13 s to 24 s (both of those: bands at 320 k-points) on 16 vCPUs, summing to 71 s.", "BoltzTraP2, band interpolation and Boltzmann transport, 3 runs (10 atoms, 6 bands): from 3 s (48 irreducible k-points) to 3 s (252 irreducible k-points) on 4 vCPUs (AMD EPYC), summing to 9 s.", "Together these used 21 vCPU-minutes."]}}